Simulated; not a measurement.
{"series": "CF2C(O)O*, on the clean faces of conductors", "what_changes": "the face", "about": "These values are gathered from the members' own records, and the series may have further members that aren't given here. A pair of members is compared in the methods that have both. The methods disagree on it if two put it in opposite orders, each by more than any stated margin, and it's otherwise too close to tell if one is within that margin. Signs are counted likewise. A percentage is null where the mean size is within the margin. Agreement between methods doesn't show that they're right.", "quantities": [{"quantity": "the energy of 2 H2O(g) + 2 CH4(g) + 2 HF(g) → CF2C(O)O* + 7 H2(g), in eV", "methods_and_checks": ["Plane-wave PAW DFT. rev-vdW-DF2 made the structures and vibrations, from starts that learned potentials proposed, and r²SCAN+rVV10, optB88-vdW and RPBE are single points on those structures. optB88-vdW is close kin to rev-vdW-DF2, so their agreement shows little, and RPBE has no dispersion, so it binds large fragments too weakly. A star marks what is adsorbed. Each fragment is alone in its cell on a clean face, where a film that grows is crowded and rough. Energies are electronic, with no zero-point energy unless they say so. Against 9 binding energies of H, O and small molecules on Ru, Rh and Ir, derived from measurements, the mean absolute error was 0.33 eV (29% of the mean size) in rev-vdW-DF2, 0.49 (43%) in r²SCAN+rVV10, 0.33 (29%) in optB88-vdW and 0.29 (25%) in RPBE. In rev-vdW-DF2, all of them were too strong. RPBE's error is mostly that of NH₃ and two alkanes, which it binds too weakly or not at all. In rev-vdW-DF2, 7 differences between them of over 0.2 eV (0.61 on average) were 25% off, and 100% had the right sign. So rev-vdW-DF2 missed our pass mark (0.2 eV and 25%, with differences under 50% off and 85% right in sign). Trends between faces are barely tested. No measured case had a halogen, a precursor or a large ligand, or was on Mo or a compound."], "members": [{"member": "Cu(111)", "rev-vdW-DF2": 4.93, "r²SCAN+rVV10": 4.96, "optB88-vdW": 4.7, "RPBE": 6.48}, {"member": "Ir(100)", "rev-vdW-DF2": 3.62, "r²SCAN+rVV10": 3.69, "optB88-vdW": 3.47, "RPBE": 5.35}, {"member": "Ir(111)", "rev-vdW-DF2": 3.99, "r²SCAN+rVV10": 4.01, "optB88-vdW": 3.84, "RPBE": 5.7}, {"member": "Rh(100)", "rev-vdW-DF2": 3.55, "r²SCAN+rVV10": 3.6, "optB88-vdW": 3.37, "RPBE": 5.25}, {"member": "Rh(211)", "rev-vdW-DF2": 3.48, "r²SCAN+rVV10": 3.54, "optB88-vdW": 3.25, "RPBE": 5.18}, {"member": "Ru(0001)", "rev-vdW-DF2": 3.31, "r²SCAN+rVV10": 3.41, "optB88-vdW": 3.15, "RPBE": 5.0}], "agreement": {"margin": 0.05, "all methods but RPBE": {"on_each_member's_sign": {"agree": 6, "disagree": 0}, "on_each_pair's_order": {"agree": 15, "disagree": 0}}, "all methods": {"on_each_member's_sign": {"agree": 6, "disagree": 0}, "on_each_pair's_order": {"agree": 15, "disagree": 0}}, "r²SCAN+rVV10 against rev-vdW-DF2": {"on_each_member's_sign": {"agree": 6, "disagree": 0}, "on_each_pair's_order": {"agree": 15, "disagree": 0}, "mean_difference": 0.055, "mean_absolute_difference_as_percent_of_the_mean_size": 1.4, "mean_absolute_difference_in_changes_between_members_as_percent_of_their_mean_size": 5.5}, "optB88-vdW against rev-vdW-DF2": {"on_each_member's_sign": {"agree": 6, "disagree": 0}, "on_each_pair's_order": {"agree": 15, "disagree": 0}, "mean_difference": -0.183, "mean_absolute_difference_as_percent_of_the_mean_size": 4.8, "mean_absolute_difference_in_changes_between_members_as_percent_of_their_mean_size": 6.8}, "RPBE against rev-vdW-DF2": {"on_each_member's_sign": {"agree": 6, "disagree": 0}, "on_each_pair's_order": {"agree": 15, "disagree": 0}, "mean_difference": 1.68, "mean_absolute_difference_as_percent_of_the_mean_size": 44.1, "mean_absolute_difference_in_changes_between_members_as_percent_of_their_mean_size": 9.9}}}]}